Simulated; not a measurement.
{"formula": "Cd(NO3)(OH)", "space_group": "P2_1/c", "property": "orbital make-up of the electronic states", "method": {"name": "r²SCAN, with Löwdin's projections of the states", "program": "our DFT code", "known_error": "In our tests on 61 crystals, our DFT code and VASP agreed within 0.05 eV on a centre and 1 point on a share nine times in ten, but another choice of orbitals often changes a share by 10 to 60% of itself, and typically moves a centre by 0.1 eV, or by 0.3 for an early metal's d and 0.7 for a metal's p."}, "notes": ["Our DFT code projects the states on free atoms' orbitals, made orthogonal by Löwdin's method, and our own script averages over energy, so counts and shares are approximate.", "A shell's centre is the mean energy of the middle 80% of its filled states, over all its element's atoms, and its marks are the means around their 10% and 90% points. Its count includes its share of the bonds, so a formally empty shell has one too.", "What a shell has below the lowest energy that is counted, as in the 2s bands of N, O and F, is left out, so its count can be short.", "In our tests against measurement (in arXiv:1505.05245 and arXiv:2007.11150), r²SCAN put the d states of Zn and Cd 1.6 to 3.2 eV too high.", "Energies are from the valence-band top, and states are counted down to −12 eV, or −17 for Cd 4d. A shell may have gaps between its marks, so its centre is a mean and needn't be a level. Weight in a distant band can pull a mark far out, and the centre too.", "The shares of the highest filled and the lowest empty state are means over any states that are degenerate with them. Those within 0.3 eV can differ, since a flatter band nearby can outweigh that state.", "The rest of the states lies in shells that aren't named, such as most elements' outer s, or in no orbital, as between the atoms. At the lowest empty state it is so large that the named shells are a poor description. Most metals' empty p shells aren't projected on, so their neighbours' counts and shares take in part of that weight.", "The remaining notes are on the crystal's structure and ground state.", "The gap in r²SCAN is typically 20 to 30% too narrow, by our tests."], "values": {"filled_shells": {"Cd 4d": {"electrons_per_atom": 10.0, "centre_eV": -5.94, "lower_mark_eV": -6.7, "upper_mark_eV": -4.5}, "N 2p": {"electrons_per_atom": 1.8, "centre_eV": -7.73, "lower_mark_eV": -8.4, "upper_mark_eV": -6.9}, "H 1s": {"electrons_per_atom": 0.3, "centre_eV": -5.28, "lower_mark_eV": -7.8, "upper_mark_eV": -3.7}, "O 2p": {"electrons_per_atom": 4.7, "centre_eV": -2.97, "lower_mark_eV": -8.0, "upper_mark_eV": -0.4}}, "shares_within_0.3_eV_of_the_valence_band_top_percent": {"O 2p": 96, "Cd 4d": 3, "the rest": 1}, "shares_within_0.3_eV_of_the_conduction_band_bottom_percent": {"O 2p": 51, "N 2p": 34, "H 1s": 1, "the rest": 13}, "shares_of_the_highest_filled_state_percent": {"O 2p": 96, "Cd 4d": 4, "the rest": 1}, "shares_of_the_lowest_empty_state_percent": {"O 2p": 8, "H 1s": 5, "N 2p": 4, "the rest": 82}}, "structure": {"cell": {"a": 6.289, "b": 7.104, "c": 7.632, "beta": 113.18}, "sites": [["Cd", "4e", -0.0024, 0.1866, 0.1425], ["N", "4e", 0.4233, 0.643, 0.105], ["H", "4e", 0.2563, 0.1276, 0.9366], ["O", "4e", 0.088, 0.1236, 0.8864], ["O", "4e", 0.2305, 0.5738, 0.0845], ["O", "4e", 0.3949, 0.0692, 0.2835], ["O", "4e", 0.4265, 0.7141, 0.5089]], "relaxed_in": "r²SCAN", "starting_structure": "a guess, made by putting other elements into another crystal's structure, and relaxing or resizing it with learned potentials"}, "ground_state": {"method": "r²SCAN", "program": "our DFT code", "energy_above_hull_meV_per_atom": 0, "magnetic_order": "none"}, "run_times": {"this_property": ["Our DFT code, r²SCAN single point with density of states (28 atoms, 80 k-points, 640-point k-mesh for the density of states): 58 s on 16 vCPUs (Intel Xeon)."]}}